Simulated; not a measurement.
{"formula": "La6AsTe5", "space_group": "C2/m", "property": "relaxed structure and formation energy", "method": {"name": "r²SCAN+rVV10", "program": "dft"}, "notes": ["A learned potential took the relaxation's first steps, and DFT finished it. No distortion of lower symmetry was looked for, except any that an order of spins or orbitals brings, so the crystal may be unstable against one.", "The values with spin–orbit coupling rest on a further run, with no atom moved. All the others leave it out.", "The hull is built from a list of measured and predicted phases of these elements, in the same method. Most of those were relaxed by a learned potential and then loosely by DFT, which in a few left the potential's cell as it was.", "The states at the Fermi level are averaged over about 0.1 eV.", "A label such as La1 counts that element's sites, in the structure's order.", "The formation energy is relative to double hcp La, grey As and trigonal Te.", "Our list of phases has no other structure of this formula, so none was compared."], "structure": {"cell": {"a": 7.868, "b": 13.591, "c": 7.858, "beta": 109.34}, "sites": [["La", "4i", 0.2343, 0, 0.7594], ["La", "8j", 0.2356, 0.1572, 0.2352], ["As", "2a", 0, 0, 0], ["Te", "2d", 0, 0.5, 0.5], ["Te", "4g", 0, 0.3345, 0], ["Te", "4h", 0, 0.1732, 0.5]], "relaxed_in": "r²SCAN+rVV10", "before_relaxation": {"source": "a calculated one from the Alexandria database", "space_group": "C2/m", "cell": {"a": 7.878, "b": 13.645, "c": 7.881, "beta": 109.44}, "sites": [["La", "4i", 0.234, 0, 0.7587], ["La", "8j", 0.2358, 0.1576, 0.2357], ["As", "2a", 0, 0, 0], ["Te", "2d", 0, 0.5, 0.5], ["Te", "4g", 0, 0.3346, 0], ["Te", "4h", 0, 0.1733, 0.5]]}}, "values": {"formation_energy_eV_per_atom": -1.866, "energy_above_hull_meV_per_atom": 0, "cohesive_energy_eV_per_atom": 5.28, "band_gap_eV": 0.0, "states_at_fermi_level_per_eV_per_atom": 0.55, "unenhanced_sommerfeld_coefficient_mJ_per_K2_per_mol_of_atoms": 1.31, "density_g_per_cm3": 6.48, "volume_Å3_per_atom": 33.04, "magnetic_order": "none", "formation_energy_with_spin_orbit_eV_per_atom": -1.861, "band_gap_with_spin_orbit_eV": 0.0, "states_at_fermi_level_with_spin_orbit_per_eV_per_atom": 0.55, "dimensions_of_bonding": 3, "is_polar": false, "nearest_neighbours_Å": {"La–As": 3.02, "La–Te": 3.21}, "neighbours": {"La1": "1 As at 3.05 Å and 5 Te (2 at 3.22, 2 at 3.26 and 1 at 3.37 Å) [LaAsTe₅ octahedron, angles 87 to 93°]", "La2": "1 As at 3.02 Å and 5 Te (1 at 3.21, 3 at 3.22 and 1 at 3.33 Å) [LaAsTe₅ octahedron, angles 85 to 94°]", "As": "6 La (4 at 3.02 and 2 at 3.05 Å)", "Te1": "6 La (4 at 3.22 and 2 at 3.37 Å)", "Te2": "6 La (2 at 3.21 and 4 at 3.22 Å)", "Te3": "6 La (2 at 3.22, 2 at 3.26 and 2 at 3.33 Å)"}, "lowest_mixture_of_other_formulas": [{"formula": "LaTe", "space_group": "Fm-3m", "share_of_atoms": 0.5, "formation_energy_eV_per_atom": -1.842, "structure_is_from": "the Materials Project"}, {"formula": "La3AsTe2", "space_group": "C2/m", "share_of_atoms": 0.5, "formation_energy_eV_per_atom": -1.887, "structure_is_from": "Alexandria"}], "energy_above_that_mixture_meV_per_atom": -1}, "notes_on_the_results": {"notes": ["Through its 1 As and 5 Te, each La shares edges with 12 La, and corners with 6 La (La–As/Te–La 172 to 180°).", "The relaxed crystal is itself among the listed phases, one from Alexandria.", "No lower state came from starting with parallel spins."], "on_the_method": {"known_error": "On compounds with a large volume per atom in our tests, it missed measured formation enthalpies by 0.06 eV per atom and volumes by 1.7% on average. Its competing phases and elements may have used any of our builds. Put on one zero, their energies agreed within 0.13 meV per atom in nine of ten, but about one magnetic run in fifty ended in another state."}}, "run_times": {"relaxation_and_ground_state": ["The learned potential PET-MAD, first guess at the structure, which DFT may not use (12 atoms): 16 s on 4 vCPUs (Intel Xeon).", "r²SCAN+rVV10 single point (12 atoms, 3×3×3 k-mesh, spin-polarised): 34 s on 4 vCPUs (AMD EPYC).", "r²SCAN+rVV10 single point, 4 runs (12 atoms): from 8 s (84 k-points, light settings) to 21 s (252 k-points) on 16 vCPUs (AMD EPYC), summing to 58 s.", "r²SCAN+rVV10 relaxation (12 atoms, 96 k-points, 4 steps): 17 s on 16 vCPUs (AMD EPYC).", "r²SCAN+rVV10 single point with band energies (12 atoms, 5×5×5 k-mesh, bands at 189 k-points): 29 s on 16 vCPUs (AMD EPYC).", "r²SCAN+rVV10 single point with density of states (12 atoms, 60 k-points, 480-point k-mesh for the density of states): 23 s on 16 vCPUs (AMD EPYC).", "r²SCAN+rVV10+SOC single point with density of states (12 atoms, 60 k-points, 480-point k-mesh for the density of states): 58 s on 16 vCPUs (AMD EPYC).", "Together these used 53 vCPU-minutes."]}}